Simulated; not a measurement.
{"formula": "SrGa2As2", "space_group": "P6_3/mmc", "property": "relaxed structure and formation energy", "method": {"name": "r²SCAN", "program": "dft", "known_error": "On compounds other than oxides and halides in our tests, it missed measured formation enthalpies by 0.06 eV per atom and volumes by 1.6% on average. Its competing phases and elements may have used any of our builds. Put on one zero, their energies agreed within 0.13 meV per atom in nine of ten, but about one magnetic run in fifty ended in another state."}, "notes": ["A learned potential took the relaxation's first steps, and DFT finished it. No distortion of lower symmetry was looked for, except any that an order of spins or orbitals brings, so the crystal may be unstable against one.", "The hull is built from a list of measured and predicted phases of these elements, in the same method. Most of those were relaxed by a learned potential and then loosely by DFT, which in a few left the potential's cell as it was."], "caution": "Some of these results are doubtful; see the notes after them.", "structure": {"cell": {"a": 4.048, "c": 17.196}, "sites": [["Sr", "2a", 0, 0, 0], ["Ga", "4f", "1/3", "2/3", 0.1788], ["As", "4f", "1/3", "2/3", 0.6211]], "relaxed_in": "r²SCAN", "before_relaxation": {"source": "a guess, made by putting other elements into another crystal's structure, and relaxing or resizing it with learned potentials", "space_group": "P6_3/mmc", "cell": {"a": 4.052, "c": 17.209}, "sites": [["Sr", "2a", 0, 0, 0], ["Ga", "4f", "1/3", "2/3", 0.1788], ["As", "4f", "1/3", "2/3", 0.621]]}}, "values": {"formation_energy_eV_per_atom": -0.776, "energy_above_hull_meV_per_atom": 13, "cohesive_energy_eV_per_atom": 3.42, "band_gap_eV": 0.15, "gap_is_direct": true, "least_direct_gap_eV": 0.15, "density_g_per_cm3": 5.13, "volume_Å3_per_atom": 24.41, "magnetic_order": "none", "dimensions_of_bonding": 3, "is_polar": false, "nearest_neighbours_Å": {"Ga–Ga": 2.45, "Ga–As": 2.54, "Sr–As": 3.13}, "neighbours": {"Sr": "6 As at 3.13 Å [SrAs₆ octahedron, angles 81 to 99°]", "Ga": "1 Ga at 2.45 Å and 3 As at 2.54 Å [GaAs₃, with angles of 106°]", "As": "3 Ga at 2.54 Å and 3 Sr at 3.13 Å"}, "shortest_distances_of_other_pairs_Å": {"Sr–Ga": 3.86}, "lowest_mixture_of_other_formulas": [{"formula": "Sr3Ga2As4", "space_group": "C2/c", "share_of_atoms": 0.514, "formation_energy_eV_per_atom": -1.056, "structure_is_from": "the Materials Project"}, {"formula": "GaAs", "space_group": "F-43m", "share_of_atoms": 0.343, "formation_energy_eV_per_atom": -0.454, "structure_is_from": "the Materials Project"}, {"formula": "SrGa4", "space_group": "I4/mmm", "share_of_atoms": 0.143, "formation_energy_eV_per_atom": -0.479, "structure_is_from": "the Materials Project"}], "energy_above_that_mixture_meV_per_atom": -9}, "measured": ["Measured on SrGa2As2 (monoclinic, P2/m): density 5.175 g/cm³ (200 K, X-ray density)."], "notes_on_the_results": {"notes": ["With a gap as narrow as this crystal's, r²SCAN can put the wrong valley lowest, as it does in Ge.", "Through its 6 As, Sr shares edges with 6 Sr and 6 Ga, and corners with 6 Ga. Through its 3 As, Ga shares edges with 3 Sr, and corners with 3 Sr and 6 Ga (Ga–As–Ga 106°).", "The formation energy is relative to fcc Sr (ferromagnetic in r²SCAN, unlike the real metal; the moments lower that metal by about 8 meV per Sr atom), α-Ga and black As (not its usual form).", "The crystal lies 13 meV per atom above another structure of this formula, one from the Materials Project in space group P2/m. That structure has a formation energy of −0.789 eV per atom and 24.4 Å³ per atom, and is listed with 20 atoms in its primitive cell. On its own mesh of k-points, that structure's gap is 0.9 eV in r²SCAN (a full calculation, which looks between those k-points, may find it up to 1 eV narrower, or closed). The Materials Project or the COD lists a sample in that space group.", "The relaxed crystal is itself among the listed phases, one built by analogy with a form of SrIn₂As₂.", "No moments survive from a start with parallel spins.", "The band gap is direct, at Γ.", "In r²SCAN, a gap as narrow as this crystal's is often half the real one, or less."]}, "run_times": {"relaxation_and_ground_state": ["The learned potential PET-MAD, first guess at the structure, which DFT may not use (10 atoms): 11 s on 4 vCPUs (AMD EPYC).", "r²SCAN single point, 4 runs (10 atoms): from 7 s (72 k-points, light settings) to 13 s (72 k-points, spin-polarised, light settings) on 4 vCPUs (AMD EPYC), summing to 41 s.", "r²SCAN relaxation (10 atoms, 98 k-points, 5 steps): 17 s on 4 vCPUs (AMD EPYC).", "r²SCAN single point with band energies, 3 runs (10 atoms, 128 k-points): from 9 s (bands at 3 k-points) to 21 s (bands at 78 k-points) on 4 vCPUs (AMD EPYC), summing to 40 s.", "Together these used 7.3 vCPU-minutes."]}}